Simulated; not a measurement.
{"series": "Crystals of M(C10H20N3S2)2 (C10H20N3S2 is CCN(CC)C(=S)N=C([S-])N(CC)CC)", "what_changes": "the metal M, or the crystal's form", "about": "These values are gathered from the members' own records, and the series may have further members that aren't given here. A pair of members is compared in the methods that have both. The methods disagree on it if two put it in opposite orders, each by more than any stated margin, and it's otherwise too close to tell if one is within that margin. Signs are counted likewise. A percentage is null where the mean size is within the margin. Agreement between methods doesn't show that they're right.", "quantities": [{"quantity": "the static energy of sublimation, in kJ/mol", "methods_and_checks": ["Plane-wave PAW DFT in VASP 6.6.1, at 520 eV, without spin–orbit coupling. rev-vdW-DF2 relaxed the crystal, with its cell and in its starting symmetry unless a mode at Γ proved clearly unstable, and the free molecule. r²SCAN-D4, r²SCAN+rVV10 and, in all but the dearest crystals, PBE0-D4 are single points on those structures. The compound is taken to stay this crystal and to evaporate whole: melting, other crystal forms, the loss of a ligand and decomposition weren't calculated, so a value doesn't show that it can be sublimed. In a check against measurements, rev-vdW-DF2 met our marks for enthalpies and temperatures, but missed our mark for changes between like compounds. They're mostly halides, carbonyls, cyclopentadienyls and β-diketonates, with no amide or alkoxide. Some vibrations, single points and gases' shapes were redone after its first scores. On 69 measured crystals the enthalpy's mean error was 13% in rev-vdW-DF2, 13% in r²SCAN-D4, 19% in r²SCAN+rVV10 and 11% in PBE0-D4, with biases of +8%, +3%, +17% and +3%. Part of that is the measurements', as two of one compound differ by 13% on average, in the 39 that have several. In rev-vdW-DF2 the change between 92 like pairs was off by 14 kJ/mol (81% of its mean size), with the right sign in 40 of the 53 changes of 10 kJ/mol or more. On 29, the kelvins at which a measured pressure is reached were off by 8%, 12%, 8% and 12%, in that order of methods, and the pressures by a mean 1.0, 1.6, 1.0 and 1.7 powers of ten. For the 16 metal-organics, hypothetical packings included, log10 of the calculated pressure over the measured one averaged +1.2, +1.9, +0.1 and +2.4, and 9 M(acac)3's entropies of sublimation were 12 to 20% too high, which r²SCAN+rVV10's high enthalpies offset. Hypothetical packings were off by 24% in 25 enthalpies and 15% in 6 temperatures, in rev-vdW-DF2. The worst temperature, ZrBr4's, was off by -44%."], "members": [{"member": "Ni(C10H20N3S2)2 in P-1, COD 4000914", "note": "Free Ni(C10H20N3S2)2 has 3 modes under 15 cm⁻¹ in size. Unless it's only a group's turning, such a mode swings too far in the harmonic model, and each may overstate the pressure two to four times.", "rev-vdW-DF2": 221.2, "r²SCAN-D4": 200.6, "r²SCAN+rVV10": 224.4, "PBE0-D4": 195.3}, {"member": "Zn(C10H20N3S2)2 in P2_1/c, COD 4000726", "rev-vdW-DF2": 203.8, "r²SCAN-D4": 182.1, "r²SCAN+rVV10": 208.1, "PBE0-D4": 176.9}], "agreement": {"margin": 2.0, "all methods": {"on_each_member's_sign": {"agree": 2, "disagree": 0}, "on_each_pair's_order": {"agree": 1, "disagree": 0}}, "r²SCAN-D4 against rev-vdW-DF2": {"on_each_member's_sign": {"agree": 2, "disagree": 0}, "on_each_pair's_order": {"agree": 1, "disagree": 0}, "mean_difference": -21.2, "mean_absolute_difference_as_percent_of_the_mean_size": 10.0, "mean_absolute_difference_in_changes_between_members_as_percent_of_their_mean_size": 6.3}, "r²SCAN+rVV10 against rev-vdW-DF2": {"on_each_member's_sign": {"agree": 2, "disagree": 0}, "on_each_pair's_order": {"agree": 1, "disagree": 0}, "mean_difference": 3.75, "mean_absolute_difference_as_percent_of_the_mean_size": 1.8, "mean_absolute_difference_in_changes_between_members_as_percent_of_their_mean_size": 6.3}, "PBE0-D4 against rev-vdW-DF2": {"on_each_member's_sign": {"agree": 2, "disagree": 0}, "on_each_pair's_order": {"agree": 1, "disagree": 0}, "mean_difference": -26.4, "mean_absolute_difference_as_percent_of_the_mean_size": 12.4, "mean_absolute_difference_in_changes_between_members_as_percent_of_their_mean_size": 5.7}}}]}